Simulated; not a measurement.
{"formula": "U(C2O4)2·2H2O", "space_group": "C2/c", "property": "magnetic ordering temperature, exchange couplings and magnons", "method": {"name": "r²SCAN+rVV10 fit to collinear orders' energies, with a classical Monte Carlo", "program": "The DFT code and UppASD 6.0.2", "known_error": "Our tests had too few crystals with such spins to give its error."}, "notes": ["These values belong to the calculated collinear order, which may well not be the real one, and another order would have others.", "The couplings are from the energies of collinear orders, with the relaxed crystal held. 15 runs were made, in cells of up to 76 atoms. The k-meshes have 30 to 63 points.", "The Curie–Weiss temperature is much rougher than an ordering temperature, and can have the wrong sign where couplings compete.", "With the same couplings, quantum spins S would have mean-field and Curie–Weiss temperatures (S + 1)/S times as large as these classical ones.", "The remaining notes are on the crystal's structure and ground state.", "A partly filled 5f shell has several states in r²SCAN, and a calculation can end in one that is up to 0.1 eV per atom above the lowest, with another gap and another ranking of the magnetic orders.", "The ground state's moments on uranium are the spins alone, without the orbital moments that spin–orbit coupling brings. The real moments on uranium, and their order, may be quite different, or they may vanish.", "r²SCAN puts the filled 5f levels of uranium too high and the empty ones too low, so the real gap may be much wider than r²SCAN's, as it was by 1.5 to 2 eV in our tests of three dioxides.", "With spin–orbit coupling a gap in r²SCAN+rVV10 is usually too narrow, so it needn't be nearer the real one than the gap without.", "r²SCAN+rVV10 can choose the wrong magnetic order, or give one to a crystal that really has none."], "caution": "Some of these results are doubtful; see the notes after them.", "values": {"curie_temperature_K": null}, "structure": {"cell": {"a": 9.986, "b": 8.456, "c": 9.539, "beta": 89.85}, "sites": [["U", "4e", 0, 0.2458, 0.25], ["H", "8f", 0.2117, 0.1332, 0.7699], ["H", "8f", 0.2055, 0.2559, 0.6443], ["C", "8f", 0.0531, 0.4558, 0.5418], ["C", "8f", 0.067, 0.0337, 0.9749], ["O", "8f", 0.0912, 0.325, 0.4952], ["O", "8f", 0.0938, 0.4773, 0.1508], ["O", "8f", 0.1063, 0.0139, 0.3564], ["O", "8f", 0.1252, 0.1278, 0.0545], ["O", "8f", 0.2462, 0.2732, 0.2711]], "relaxed_in": "r²SCAN+rVV10", "starting_structure": "a measured one from the Crystallography Open Database"}, "ground_state": {"method": "r²SCAN+rVV10", "program": "dft", "energy_above_hull_meV_per_atom": 60, "magnetic_order": "ferromagnetic", "kind_of_order_is_decided_in_this_method": false}, "notes_on_the_results": {"notes": ["Because of the f moments of U, none of the figures below is given as a value.", "They are fitted to E = −Σ J e·e over pairs of unit vectors, so a positive J favours parallel spins. There are 6 couplings, out to 8.5 Å, which take in those of longer bonds. Of the couplings, 1 is too small to tell from none, and taken as none. The fit misses the energies by 0.00 meV per spin, where those energies span 0.14 meV per spin. The spins are U 2.0 μB, by the orders' net moments. Spin–orbit coupling is left out, and the functional describes the f moments of U badly, so what follows may be far from the truth. One of the orders lies 0.06 meV per spin below the calculated order.", "The chief couplings in meV, each with the first atom's number of such neighbours: U–U 0.00 (2 at 6.33 Å), −0.04 (2 at 6.42 Å), +0.02 (4 at 6.54 Å), 0.00 (2 at 6.90 Å), 0.00 (2 at 6.91 Å).", "All of one atom's couplings add up to: U +0.01 meV.", "Cooled in UppASD, the model ends in another collinear order, 0.06 meV per spin below this order. That gain is 92.2% of the cooled state's energy. In that state the U–U pairs at 6.42 Å that are parallel in this order have a mean cosine of −1.00, and the U–U pairs at 6.90 Å that are parallel in this order have a mean cosine of −1.00.", "In a classical Monte Carlo (UppASD) the cooled state orders at 0.30 K, against 0.49 K in mean field. That state isn't the collinear order that was calculated. The Curie–Weiss temperature is +0.04 K for these classical spins.", "The remaining notes are on the crystal's structure and ground state.", "The magnetic order is undecided, since the lowest states are too close to rank with confidence.", "The gap depends on the order: in r²SCAN+rVV10 and on the same k-points, another state, with opposed spins and no net moment, has a gap that is 0.13 eV wider."]}, "run_times": {"this_property": ["r²SCAN+rVV10 single point, 15 runs (spin-polarised): from 57 s (38 atoms, 63 k-points) to 4.1 min (76 atoms, 36 k-points) on 16 vCPUs (AMD EPYC), summing to 39 min.", "UppASD, classical Heisenberg Monte Carlo temperature scan with the model's ground state (2 spins and 12 couplings per cell, supercells of some thousands of spins): 36 s on 16 vCPUs (AMD EPYC).", "Together these used 11 vCPU-hours."]}}